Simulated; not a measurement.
{"step": "ScCp2Cl* + SiCl3* → ScCp2* + SiCl4*", "abbreviations": {"Cp": "cyclopentadienyl, C5H5"}, "face": "ScSi(010)", "about": "Part of a network of reactions for the thermal atomic layer deposition of ScSi on itself. The slab was cut from the crystal at rev-vdW-DF2's lattice (a = 3.975, b = 9.870, c = 3.658 Å), and is 7.6 Å thick, with its lowest 50% of atoms held and Sc and Si outermost. In rev-vdW-DF2 it had the lowest surface energy of 26 endings of 9 low-index faces that aren't polar, each in its smallest cell, at chemical potentials midway between those of the film's equilibria with its two neighbouring solids. In rev-vdW-DF2's tests of this slab with Cl, CO and an adatom, a finer k-mesh than the energies' moved an energy of adsorption by up to 0.01 eV (0.6%), a wider cell (where the site was the same) by 0.007 eV (0.3%), and more held layers by 0.02 eV (1.1%), where the percentages are of those energies' mean size. Its low work function can bring the program's warning of density in the vacuum, but 7.5 Å more vacuum moved the energies of HN(CH₃)₂, CH₃ and Br by at most 0.001 eV (0.1% of their binding).", "method": "Plane-wave PAW DFT in our DFT code. rev-vdW-DF2 made the structures and vibrations, from starts that learned potentials proposed, and r²SCAN+rVV10, optB88-vdW and RPBE are single points on those structures. optB88-vdW is close kin to rev-vdW-DF2, so their agreement shows little, and RPBE has no dispersion, so it binds large fragments too weakly. A star marks what is adsorbed. Each fragment is alone in its cell on a clean face, where a film that grows is crowded and rough. Energies are electronic, with no zero-point energy unless they say so. The slab is Sc44Si44, with its lowest 44 atoms held, in a cell of 1.60 nm² by 27.5 Å, with a dipole correction. Its k-mesh is 2×2 shifted for structures and 2×2 shifted for energies, which are extrapolated from a Gaussian smearing of 0.2 eV. Each energy had a search for lower electronic states. rev-vdW-DF2's also tested for a magnet, and the other methods have spin only where it found one. Wavenumbers are with the slab held still, so by the reduced mass the stretch of a bond to one of its atoms is too low, by up to about half where that atom is much the lighter. Reactants and products are each at their lowest found, and apart, from runs that aren't among those timed here. For a metal complex that any cycle doses, a whole silane, H2, O2, O3 and N2O, that is only among the forms in which it lands from the gas. Atoms count as bonded within 1.22 times the sum of their covalent radii plus 0.1 Å, and hollows of different stacking aren't told apart.", "search": "The learned potential PET-MAD began 36 scans and 80 guesses with the bonds half made, and refined the lowest. DFT tried 1 of the lowest paths, and a lower one may exist. Moves between sites and conformers are taken to be faster than the step. One calculator jumped between all these structures, which is the likely cause of any warning on its trajectory's energy.", "known_errors": ["Against 15 barriers of small molecules on Ru, Rh, Ir and NiAl, derived from measurements (three are those of functionals that match molecular beams, one of them RPBE), the mean absolute error was 0.41 eV (46% of the mean size) in rev-vdW-DF2, 0.50 (55%) in r²SCAN+rVV10, 0.35 (39%) in optB88-vdW and 0.16 (18%) in RPBE. On average rev-vdW-DF2 put the 7 from the gas 0.56 eV (77%) too low, the 5 splittings on the surface 0.29 eV (31%) too low and the 3 recombinations 0.28 eV (22%) too high. In rev-vdW-DF2, 29 differences between them of over 0.2 eV (0.87 on average) were 58% off, and 86% had the right sign. So rev-vdW-DF2 missed our pass mark (0.2 eV and 25%, with differences under 50% off and 85% right in sign). RPBE met it. Trends between faces are barely tested. No measured case had a halogen, a precursor or a large ligand, or was on Mo or a silicide.", "In all 26 whole reactions that were checked against tabulated enthalpies (of metal halides, carbonyls and RuO₄), all four methods put the way from the gaseous precursor to the film too far uphill, by a mean 1.6 to 1.9 eV a molecule (47% to 57% of the mean size). Their spread doesn't show this error, and how it's shared among the steps is unknown.", "A random 162 steps were searched again on PET-MAD alone, about three times as hard and from another seed. In rev-vdW-DF2 its top was over 0.1 eV lower (about 14% of a typical barrier) in 24, and that much higher in 11. Only 10 of the lower ones were converged saddles that lead to the products, and those were at most 0.5 eV lower.", "As a test of the program alone, VASP made r²SCAN+rVV10 single points on the same structures for 1099 steps of smaller fragments without spin. Its barriers differed from our DFT code's by a mean 0.004 eV (0.6% of their mean size), and by at most 0.03."], "outcome": "On the lowest proposed path DFT couldn't converge this step's saddle, so the barrier is only an estimate, which may be too high or too low. The top is no stationary point: DFT relaxed it with its reacting coordinates held where PET-MAD's path was highest, and with springs on any other bond within the adsorbate that was about to part. Its distances from the slab were held too, as a first relaxation slid away from that point or was otherwise unsound. ", "in_rev-vdW-DF2": {"apart": {"ScCp2Cl*": "Sc to 3 Sc and 1 Si; C to 1 Sc (×3); H to 1 Sc (×2); Cl to 1 Sc", "SiCl3*": "Si to 1 Sc; Cl to 1 Sc; Cl to 2 Sc", "ScCp2*": "Sc to 4 Sc and 1 Si; C to 1 Sc (×4); H to 1 Sc (×4)"}, "at_the_top": {"bonds_to_the_slab_Å": {"Sc1–Sc(s)": [3.3, 3.3], "C8–Sc(s)": [2.49], "H9–Sc(s)": [2.12], "C18–Sc(s)": [2.49], "H19–Sc(s)": [2.12], "Cl22–Sc(s)": [2.65], "Si24–Sc(s)": [2.72], "Cl25–Sc(s)": [2.58], "Cl26–Sc(s)": [2.69, 2.73]}, "own_bonds_Å": {"Sc1–C2": 2.48, "Sc1–C4": 2.47, "C2–C4": 1.43, "Sc1–C6": 2.44, "C4–C6": 1.41, "Sc1–C8": 2.4, "C6–C8": 1.44, "Sc1–C10": 2.48, "C2–C10": 1.41, "C8–C10": 1.44, "Sc1–C12": 2.49, "Sc1–C14": 2.47, "C12–C14": 1.43, "Sc1–C16": 2.43, "C14–C16": 1.41, "Sc1–C18": 2.4, "C16–C18": 1.44, "Sc1–C20": 2.48, "C12–C20": 1.4, "C18–C20": 1.44, "Cl22–Si24": 2.16, "Cl23–Si24": 2.12, "Si24–Cl25": 2.32, "Si24–Cl26": 2.6}, "bader_charge_e": -1.73, "bader_charges_e": {"Sc1": 1.43, "C2": -0.13, "C4": -0.13, "C6": -0.16, "C8": -0.35, "C10": -0.15, "C12": -0.13, "C14": -0.12, "C16": -0.16, "C18": -0.35, "C20": -0.15, "Cl22": -0.79, "Cl23": -0.73, "Si24": 1.38, "Cl25": -0.73, "Cl26": -0.75}, "work_function_eV": {"clean": 2.94, "with_it": 3.42}, "d_band_centre_of_the_bonded_atoms_when_clean_eV": 1.38, "largest_move_of_a_slab_atom_Å": 0.25, "wavenumbers_cm-1": "20i 25 38 47 53 53 57 73 80 87 103 108 114 148 152 157 160 171 185 198 211 245 248 271 285 293 342 368 386 454 585 591 598 601 725 744 769 779 811 815 817 821 831 842 879 888 894 909 957 965 1030 1035 1038 1044 1069 1075 1115 1120 1204 1209 1309 1311 1365 1369 1399 1401 1421 1423 2733 2747 3103 3109 3122 3124 3131 3134 3143 3147"}}, "notes": ["SiCl4* has no energy, as it relaxed to SiCl3* + Cl*.", "Whatever has over nine atoms other than H is in a wider cell than the rest. Each energy is taken against its own cell's clean slab."], "run_times": ["a search for a fragment's poses with the learned potential PET-MAD (110 atoms): 1,942 s on 16 vCPUs (Intel Xeon).", "a search for a step's saddles with the learned potential PET-MAD (114 atoms): 3,519 s on 16 vCPUs (Intel Xeon).", "rev-vdW-DF2 search for a saddle and its ends in our DFT code, with the learned potential PET-MAD choosing the steps (114 atoms): 2,313 s on 16 vCPUs (Intel Xeon).", "rev-vdW-DF2 relaxation of a slab in our DFT code (88 atoms): 95 s on 16 vCPUs (Intel Xeon).", "rev-vdW-DF2 single point on a slab in our DFT code, with a search for lower electronic states, 3 runs (88 to 114 atoms): 34 to 650 s each on 16 vCPUs (AMD EPYC, Intel Xeon).", "r²SCAN+rVV10 single point on a slab in our DFT code, with a search for lower electronic states, 2 runs (88 to 114 atoms): 173 s each on 16 vCPUs (Intel Xeon).", "optB88-vdW single point on a slab in our DFT code, with a search for lower electronic states, 2 runs (88 to 114 atoms): 45 to 49 s each on 16 vCPUs (AMD EPYC).", "RPBE single point on a slab in our DFT code, with a search for lower electronic states, 2 runs (88 to 114 atoms): 29 to 48 s each on 16 vCPUs (AMD EPYC, Intel Xeon).", "rev-vdW-DF2 relaxation of a held top in our DFT code, with the learned potential PET-MAD choosing the steps (114 atoms): 126 s on 16 vCPUs (Intel Xeon).", "rev-vdW-DF2 force constants of an adsorbate by finite differences in our DFT code, 5 runs (114 atoms): 615 to 1,285 s each on 16 vCPUs (AMD EPYC, Intel Xeon)."]}